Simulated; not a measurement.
{"series": "Capture at the (+2/+1) level of Se_Si in silicon, alone and with a neighbouring defect", "what_changes": "the neighbour", "about": "These values are gathered from the members' own records, and the series may have further members that aren't given here. A pair of members is compared in the methods that have both. The methods disagree on it if two put it in opposite orders, each by more than any stated margin, and it's otherwise too close to tell if one is within that margin. Signs are counted likewise. A percentage is null where the mean size is within the margin. Agreement between methods doesn't show that they're right.", "quantities": [{"quantity": "the level above the valence band, in eV", "methods_and_checks": ["DFT, in supercells of 120 to 224 sites, with the screened hybrid HSE06, r²SCAN with 1/ε∞ of exact exchange (DD-r²SCAN), the middle-range hybrid HISS and plain r²SCAN. Each has its own band edges and its own curves, along the line between the two charges' minima. A small v is a vacancy. HSE06's levels passed their lab check, missing 55 measured ones, mostly in Si, Ge and GaN, by 0.13 eV on average (10% of the gap), while HISS's and r²SCAN's failed it. HSE06's differences within a host missed by 0.14 eV, nearly their own mean size, its only three in oxides were about 0.4 eV too shallow, and no gate oxide or silicon nitride was checked."], "members": [{"member": "Se_Si", "HSE06": 0.53, "DD-r²SCAN": 0.46, "HISS": 0.8, "r²SCAN": 0.21}, {"member": "Se_Si–O_i", "HSE06": 0.59, "DD-r²SCAN": 0.52, "HISS": 0.82, "r²SCAN": 0.27}, {"member": "S_Si–Se_Si", "HSE06": 0.78, "DD-r²SCAN": 0.71, "HISS": 1.06}, {"member": "Se_Si–Ni_i", "note": "Its own record has further notes.", "HSE06": 0.48, "DD-r²SCAN": 0.39, "HISS": 0.74, "r²SCAN": 0.13}, {"member": "Ge_Si–Se_Si", "HSE06": 0.56, "DD-r²SCAN": 0.49, "HISS": 0.82, "r²SCAN": 0.24}, {"member": "Se_Si–Se_Si", "HSE06": 0.76, "DD-r²SCAN": 0.69, "HISS": 1.04, "r²SCAN": 0.41}, {"member": "Se_Si–Sn_Si", "HSE06": 0.6, "DD-r²SCAN": 0.53, "HISS": 0.86, "r²SCAN": 0.28}, {"member": "Se_Si–Te_Si", "HSE06": 0.77, "DD-r²SCAN": 0.69, "HISS": 1.04}, {"member": "Pt_Si–Se_Si", "HSE06": 0.29, "DD-r²SCAN": 0.27, "HISS": 0.4, "r²SCAN": 0.12}]}, {"quantity": "the mean of the two charges' relaxation energies, in eV", "methods_and_checks": ["DFT, in supercells of 120 to 224 sites, with the screened hybrid HSE06, r²SCAN with 1/ε∞ of exact exchange (DD-r²SCAN), the middle-range hybrid HISS and plain r²SCAN. Each has its own band edges and its own curves, along the line between the two charges' minima. A small v is a vacancy. These missed their lab check: 20 in HSE06, mostly in GaN, were too large by 0.17 eV on average (53% of their mean), as an offset and not a factor, though changes within a host were good to 28%."], "members": [{"member": "Se_Si", "HSE06": 0.03, "DD-r²SCAN": 0.03, "HISS": 0.03, "r²SCAN": 0.03}, {"member": "Se_Si–O_i", "HSE06": 0.04, "DD-r²SCAN": 0.05, "HISS": 0.15, "r²SCAN": 0.04}, {"member": "S_Si–Se_Si", "HSE06": 0.02, "DD-r²SCAN": 0.02, "HISS": 0.02, "r²SCAN": 0.02}, {"member": "Se_Si–Ni_i", "note": "Its own record has further notes.", "HSE06": 0.05, "DD-r²SCAN": 0.06, "HISS": 0.06, "r²SCAN": 0.05}, {"member": "Ge_Si–Se_Si", "HSE06": 0.03, "DD-r²SCAN": 0.03, "HISS": 0.03, "r²SCAN": 0.03}, {"member": "Se_Si–Se_Si", "HSE06": 0.02, "DD-r²SCAN": 0.03, "HISS": 0.02, "r²SCAN": 0.02}, {"member": "Se_Si–Sn_Si", "HSE06": 0.03, "DD-r²SCAN": 0.04, "HISS": 0.04, "r²SCAN": 0.03}, {"member": "Se_Si–Te_Si", "HSE06": 0.04, "DD-r²SCAN": 0.04, "HISS": 0.03, "r²SCAN": 0.03}, {"member": "Pt_Si–Se_Si", "HSE06": 0.13, "DD-r²SCAN": 0.12, "HISS": 0.15, "r²SCAN": 0.09}], "agreement": {"margin": 0.03, "all methods": {"on_each_member's_sign": {"agree": 3, "disagree": 0, "too_close_to_tell": 6}, "on_each_pair's_order": {"agree": 7, "disagree": 0, "too_close_to_tell": 29}}, "DD-r²SCAN against HSE06": {"on_each_member's_sign": {"agree": 4, "disagree": 0, "too_close_to_tell": 5}, "on_each_pair's_order": {"agree": 8, "disagree": 0, "too_close_to_tell": 28}, "mean_difference": 0.00333, "mean_absolute_difference_as_percent_of_the_mean_size": 12.8, "mean_absolute_difference_in_changes_between_members_as_percent_of_their_mean_size": 25.0}, "HISS against HSE06": {"on_each_member's_sign": {"agree": 3, "disagree": 0, "too_close_to_tell": 6}, "on_each_pair's_order": {"agree": 7, "disagree": 0, "too_close_to_tell": 29}, "mean_difference": 0.0156, "mean_absolute_difference_as_percent_of_the_mean_size": 41.0, "mean_absolute_difference_in_changes_between_members_as_percent_of_their_mean_size": 101.8}, "r²SCAN against HSE06": {"on_each_member's_sign": {"agree": 3, "disagree": 0, "too_close_to_tell": 6}, "on_each_pair's_order": {"agree": 8, "disagree": 0, "too_close_to_tell": 28}, "mean_difference": -0.00556, "mean_absolute_difference_as_percent_of_the_mean_size": 12.8, "mean_absolute_difference_in_changes_between_members_as_percent_of_their_mean_size": 33.9}}}, {"quantity": "the classical barrier to capturing an electron, in eV, where the level is in the gap and the curves give one under 2.5"}, {"quantity": "the classical barrier to capturing a hole, in eV, where the level is in the gap and the curves give one under 2.5", "methods_and_checks": ["DFT, in supercells of 120 to 224 sites, with the screened hybrid HSE06, r²SCAN with 1/ε∞ of exact exchange (DD-r²SCAN), the middle-range hybrid HISS and plain r²SCAN. Each has its own band edges and its own curves, along the line between the two charges' minima. A small v is a vacancy. These missed their lab check: half of 16 in HSE06 were 0.12 to 2.3 eV where the measured activation energy is under 0.09, so a high one doesn't show that the real capture is slow."], "members": [{"member": "Se_Si", "note": "HSE06's is over 2.5."}, {"member": "Se_Si–O_i", "note": "HISS's rests on an extended curve."}, {"member": "S_Si–Se_Si", "note": "HSE06's is over 2.5."}, {"member": "Se_Si–Ni_i", "note": "Its own record has further notes. HSE06's is not found, as the level stops moving.", "r²SCAN": 0.04}, {"member": "Ge_Si–Se_Si", "note": "HSE06's is over 2.5."}, {"member": "Se_Si–Se_Si", "note": "HSE06's is over 2.5."}, {"member": "Se_Si–Sn_Si"}, {"member": "Se_Si–Te_Si", "note": "HSE06's is over 2.5."}, {"member": "Pt_Si–Se_Si", "HSE06": 0.05, "DD-r²SCAN": 0.04, "r²SCAN": 0.0}]}]}